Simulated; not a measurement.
{"formula": "Pr3AlN", "space_group": "Pm-3m", "property": "surface energy and work function", "of": {"face": "(1 0 0)", "terminations": ["Pr2N, with PrAl at 2.51 Å beneath it as cut", "PrAl, with Pr2N at 2.51 Å beneath it as cut"]}, "method": {"name": "r²SCAN+rVV10 on a slab", "program": "our DFT code", "known_error": "In our r²SCAN tests, work functions were 0.2 eV too low on average and up to 0.7 (37 faces of 16 crystals), and five elements' mean surface energies within 21% of measurement; compounds' are untested."}, "notes": ["The surface stress is rough: in our test on one face of a metal, it went from 0.8 to 1.9 N/m with the mesh and the thickness.", "The cut breaks 15.8 Pr–Al (3.56 Å), 15.8 Pr–Pr (3.56 Å) and 4.0 Pr–N (2.51 Å) bonds per nm², for the two new faces together.", "The slab's two sides differ, so its energy and stress are their means, and any pair of numbers is in the order of the terminations.", "The slab is bare and stoichiometric. A learned potential (PET-OMat) chose its cut and starting positions, from which r²SCAN+rVV10 relaxed it, with its middle held. A reconstruction may have been missed, and no other thickness was tried.", "The remaining notes are on the crystal's structure and ground state.", "Pr is calculated as trivalent, with its 4f electrons held in the core, so their moment and levels are left out. Its PAW file is pslibrary's, regenerated with an added f projector that was set by agreement with VASP."], "values": {"mean_surface_energy_J_per_m2": 1.14, "work_function_eV": [2.99, 2.85], "mean_tensile_surface_stress_averaged_over_directions_N_per_m": 1.1, "outer_atoms_move_out_from_slab_middle_A": [{"Pr": 0.05, "N": -0.06}, {"Pr": -0.05, "Al": -0.44}]}, "structure": {"cell": {"a": 5.028}, "sites": [["Pr", "3c", 0, 0.5, 0.5], ["Al", "1a", 0, 0, 0], ["N", "1b", 0.5, 0.5, 0.5]], "relaxed_in": "r²SCAN+rVV10", "starting_structure": "a calculated one from the Materials Project", "slab": {"atoms": 15, "thickness_A": 15.1, "surface_cell": {"a": 5.03, "b": 5.03, "gamma": 90.0}}}, "ground_state": {"method": "r²SCAN+rVV10", "program": "our DFT code", "energy_above_hull_meV_per_atom": 0, "magnetic_order_without_4f_moments": "none"}, "run_times": {"this_property": ["The learned potential PET-OMat, first guess at the structure, which DFT may not use (5 atoms): 7 s on 4 vCPUs (AMD EPYC).", "The learned potential PET-OMat, screening and relaxations of candidate slabs, 3 runs (at most 112 atoms): from 33 s (1 face) to 1.7 min (7 faces) on 16 vCPUs (Intel Xeon), summing to 3.2 min.", "Our DFT code, r²SCAN+rVV10 relaxation in a fixed cell, 4 runs (cell with vacuum): from 18 s (15 atoms, 64 k-points, 5 steps) to 95 s (50 atoms, 18 k-points, 8 steps) on 16 vCPUs (AMD EPYC), summing to 3.4 min.", "Our DFT code, r²SCAN+rVV10 single point, 5 runs: from 20 s (15 atoms, 121 k-points, cell with vacuum) to 72 s (50 atoms, 40 k-points, cell with vacuum) on 16 vCPUs, summing to 3.4 min.", "Our DFT code, r²SCAN+rVV10 single point, 3 runs (5 atoms): from 14 s (1,573 k-points) to 33 s (1,672 k-points) on 4 vCPUs (AMD EPYC), summing to 75 s.", "Together these used 2.8 vCPU-hours.", "These runs were for 4 cuts of its faces together."]}}